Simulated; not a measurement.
{"formula": "Ca2Rh2Sn", "space_group": "P4/mbm", "property": "optical response and colour of a metal", "method": {"name": "r²SCAN", "program": "dft", "known_error": "In our tests on 21 metals, its reflectance near 633 nm missed the measured one by 4 percentage points in the median, but by 19 to 28 in copper, TiN and AuAl₂, and in an earlier test by 38 in VN."}, "notes": ["The spectrum is that of independent particles, without local fields or spin–orbit coupling. The free electrons' damping isn't calculated, but taken as 0.1 eV. The transitions between bands are smeared by 0.1 eV, and their lifetimes, which would smooth peaks and dips, are left out.", "A reflectance is a flat surface's at normal incidence, and the colour is that of its mirror reflection in daylight. They and ε are means over polarisations. The film is free-standing and has that mean ε, and the sunlight is AM1.5G. The sphere is far smaller than the wavelength, and a value for a range is a mean over photon energy.", "The lowest plasmon is taken as the first energy at which ε₁ rises through zero with an ε₂ under 2, or under 5 if that zero is sharp. The strongest peak of energy loss can lie far higher."], "caution": "The crystal's structure or ground state is in some doubt; see the notes after the results.", "values": {"unscreened_plasma_energy_of_free_electrons_eV": 3.24, "least_unscreened_plasma_energy_over_polarisations_eV": 3.08, "polarisation_of_plasmon_and_onset": "along c", "lowest_plasmon_eV": 5.82, "interband_onset_eV": null, "reflectance_percent": {"450 nm": 54, "550 nm": 52, "633 nm": 47, "650 nm": 48}, "permittivity_at_633_nm": {"ε1": 4.0, "ε2": 15}, "interband_ε2": {"0.5 eV": 43, "0.75 eV": 23, "1 eV": 19, "1.25 eV": 22, "1.5 eV": 19, "2 eV": 15, "3 eV": 13, "5 eV": 4.7}, "colour_CIELAB": {"L*": 76, "a*": -2, "b*": -3, "C*": 4}, "sunlight_absorbed_by_an_opaque_piece_percent": 47, "daylight_through_a_10_nm_film_percent": 25, "width_of_hyperbolic_range_eV": 0.0, "absorption_of_a_small_sphere_in_water_um2_per_um3": {"400 to 700 nm": 15, "700 to 1350 nm": 7.1}, "mean_interband_ε2_from_800_to_2500_nm": 23}, "structure": {"cell": {"a": 6.868, "c": 4.56}, "sites": [["Ca", "4g", 0.1735, 0.6735, 0], ["Rh", "4h", 0.366, 0.866, 0.5], ["Sn", "2b", 0, 0, 0.5]], "relaxed_in": "r²SCAN", "starting_structure": "a calculated one from the Open Quantum Materials Database"}, "ground_state": {"method": "r²SCAN", "program": "dft", "energy_above_hull_meV_per_atom": 85, "magnetic_order": "none"}, "notes_on_the_results": {"notes": ["The free electrons' plasma energy is 3.24 eV (3.1 across c and 3.5 along c). The plasmon is given for light polarised along c, where the crystal conducts best. That polarisation's ε₁ first rises through zero at 1.15 eV, but with an ε₂ of 5.2 that is too damped to count as a plasmon. The lowest zero that is sharp, or has little loss, is the plasmon at 5.82 eV. By axis, the lowest plasmons are: none under 8 eV (a zero at 0.91 eV is too damped) across c and 5.82 eV (a zero at 1.15 eV is too damped) along c.", "For light polarised along c, the ε₂ of the transitions between bands is already over 1 at 0.3 eV, the lowest energy that is looked at, so no onset is given. A clear window, in which it stays under 1 just above the plasmon, is looked for only where the plasmon lies under 5 eV.", "At 633 nm, by axis, ε is −0.15 + 18i across c and 12 + 9.2i along c. Depending on the polarisation, it reflects 52% across c and 37% along c, a contrast of 15 points.", "Between 0.5 and 5 eV, a small sphere of it in water absorbs with its most prominent peak at 1.07 eV, where its cross-section for each volume is 9.8 μm² per μm³ and ε is −2.8 + 5.2i for the polarisation that absorbs most. By 5 eV that cross-section has risen further, to 111. The sphere's plasmon needs ε₁ near −3.5 and a small ε₂.", "From 5.83 eV to 7.54 eV, ε₁ is negative for one polarisation and positive for another, and that is the widest of several such stretches. But to count as hyperbolic it has to be larger in size than ε₂ in both, and no such range is 0.05 eV wide. Within that stretch it comes nearest at 6.12 eV, where ε is −1.1 + 3.0i across c and 0.96 + 3.6i along c.", "The remaining notes are on the crystal's structure and ground state.", "Another structure of this formula, one from OQMD in space group C2/c, lies 81 meV per atom below the crystal."]}, "run_times": {"this_property": ["r²SCAN single point with independent-particle optics (10 atoms, 300 k-points, 150-point k-mesh for the optics, 172 bands, k·p interpolation between the k-points): 47 s on 4 vCPUs (AMD EPYC)."]}}